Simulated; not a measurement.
{"formula": "LuSeI", "space_group": "Pmmn", "property": "one free layer's structure and bands, and the energy to peel it off the crystal", "method": {"name": "r²SCAN+rVV10, with HSE06 for the gap that is marked so", "program": "dft", "known_error": "In our tests its exfoliation energies lay within the wide scatter of measurements for three crystals and 35% under the one measurement for a fourth, the gaps of 11 monolayers were on average a fifth narrower than tunnelling spectra give on a substrate (which itself narrows them), and the ionisation energies of three dichalcogenides were within 0.15 eV of the usual values on a substrate, so that with the narrow gaps their affinities came out 0.4 to 0.6 eV too large, while wide-gap BN's ionisation energy was 1.5 eV too small. Those tests were all without HSE06."}, "notes": ["The layer's other figures leave out spin–orbit coupling.", "The shortest contact between the crystal's layers is I–I.", "The layer was relaxed with about 14 Å of vacuum between its images, keeping its symmetry, and wasn't tested for distortions or unstable vibrations. Its cell is converged to about 0.3% by its stress, with any steps made between relaxations in fixed cells.", "The space group and the ground state are the bulk crystal's, as are the sizes of the errors in the later notes, though their warnings about the method hold for the layer too.", "The remaining notes are on the crystal's structure and ground state.", "The gap in r²SCAN+rVV10 is typically 20 to 30% too narrow, by our tests.", "With spin–orbit coupling a gap in r²SCAN+rVV10 is usually too narrow, so it needn't be nearer the real one than the gap without."], "caution": "Some of these results are doubtful; see the notes after them.", "values": {"exfoliation_energy_meV_per_Å2": 12.9, "exfoliation_energy_meV_per_atom": 49, "layer_band_gap_eV": 2.65, "layer_gap_is_direct": true, "layer_valence_top_at": "Γ", "layer_conduction_bottom_at": "Γ", "layer_band_gap_hse06_eV": 3.16, "layer_band_gap_with_spin_orbit_eV": 2.5, "layer_ionisation_energy_eV": 6.42, "layer_electron_affinity_eV": 3.77, "layer_magnetic_order": "none", "layer_thickness_between_outermost_nuclei_Å": 6.51, "layer_strain_when_freed_percent": {"least": -0.3, "greatest": -0.2}, "layer_spacing_in_the_crystal_Å": 8.8, "shortest_contact_between_layers_Å": 4.17}, "structure": {"free_layer": {"layer_group_in_its_standard_setting": "pmmn", "cell": {"a": 4.102, "b": 5.505, "gamma": 90.0}, "columns": ["element", "x", "y", "height_Å"], "atoms": [["Lu", 0.75, 0.75, -1.103], ["Lu", 0.25, 0.25, 1.103], ["Se", 0.75, 0.25, -0.801], ["Se", 0.25, 0.75, 0.801], ["I", 0.25, 0.75, -3.254], ["I", 0.75, 0.25, 3.254]], "relaxed_in": "r²SCAN+rVV10"}, "bulk_crystal": {"origin_choice": 2, "cell": {"a": 4.11, "b": 5.523, "c": 8.805}, "sites": [["Lu", "2a", 0.25, 0.25, 0.1227], ["Se", "2b", 0.25, 0.75, 0.0932], ["I", "2b", 0.25, 0.75, 0.6341]], "relaxed_in": "r²SCAN+rVV10", "starting_structure": "a calculated one, made by putting other elements into a structure from the Materials Project or the Crystallography Open Database and relaxing it with the learned potential PET-OMat"}}, "ground_state": {"method": "r²SCAN+rVV10", "program": "dft", "energy_above_hull_meV_per_atom": 0, "magnetic_order": "none"}, "notes_on_the_results": {"notes": ["Where the edges lie is less sure than the gap, since other valleys may come close.", "In HSE06, by the DFT code, at the same positions and without spin–orbit coupling, the layer's gap is 3.16 eV, direct or nearly so. The crystal's gap in HSE06 is 2.97 eV.", "In the DFT code's r²SCAN+rVV10, the layer's gap is 2.50 eV with spin–orbit coupling and 2.65 eV without."]}, "run_times": {"this_property": ["r²SCAN+rVV10 single point, 6 runs (6 atoms): from 5 s (72 k-points) to 7 s (18 k-points, cell with vacuum) on 4 vCPUs (AMD EPYC), summing to 39 s.", "r²SCAN+rVV10 relaxation in a fixed cell, 4 runs (6 atoms, 24 k-points, cell with vacuum): from 9 s to 11 s (both of those: 5 steps) on 4 vCPUs (AMD EPYC), summing to 40 s.", "r²SCAN+rVV10 single point with band energies, 4 runs (6 atoms, cell with vacuum): from 8 s (20 k-points, bands at 8 k-points) to 44 s (24 k-points, bands at 51 k-points) on 4 vCPUs, summing to 78 s.", "HSE06 single point with band energies (6 atoms, 24 k-points, bands at 2 k-points, cell with vacuum): 28 s on 32 vCPUs (Intel Xeon).", "HSE06 single point with band energies (6 atoms, 64 k-points, bands at 2 k-points): 13 s on 16 vCPUs (AMD EPYC).", "r²SCAN+rVV10+SOC single point with band energies, 2 runs (6 atoms, 18 k-points, cell with vacuum): 7 s (bands at 12 k-points) and 8 s (with a search for the band edges over many further k-points) on 16 vCPUs (AMD EPYC).", "Together these used 33 vCPU-minutes."]}}